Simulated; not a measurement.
{"formula": "ScIrH3", "space_group": "Cmcm", "property": "plasma frequency and Fermi velocity", "method": {"name": "r²SCAN", "program": "The DFT code and BoltzTraP2 26.3.1", "known_error": "In our tests on 28 metals, its plasma frequencies missed the measured ones by 13% in the median and were mostly too high, most of all in the magnets Fe and FeSn, at 1.7 and 2.6 times the measured."}, "notes": ["BoltzTraP2 interpolated the bands from 369 irreducible k-points. The sums over the Fermi surface are at 300 K, without spin–orbit coupling. The plasma frequency is Drude's, unscreened. All electrons are taken to have one mean free path λ, which isn't calculated. Correlations that make electrons heavier are left out."], "caution": "Some of these results are doubtful; see the notes after them.", "values": {"plasma_frequency_eV": 4.17, "rms_fermi_velocity_1e5_m_per_s": 7.58, "resistivity_times_mean_free_path_1e-16_ohm_m2": 22.6, "lowest_plasma_frequency_eV": 1.01, "highest_plasma_frequency_eV": 7.05, "resistivity_times_mean_free_path_along_best_axis_1e-16_ohm_m2": 7.97, "resistivity_times_mean_free_path_along_worst_axis_1e-16_ohm_m2": 342}, "structure": {"cell": {"a": 3.684, "b": 10.816, "c": 4.439}, "sites": [["Sc", "4c", 0, 0.1235, 0.25], ["Ir", "4c", 0, 0.4159, 0.25], ["H", "4c", 0, 0.914, 0.25], ["H", "8f", 0, 0.308, 0.5127]], "relaxed_in": "r²SCAN", "starting_structure": "a calculated one, made by putting other elements into a structure from the Materials Project or the Crystallography Open Database and relaxing it with the learned potential PET-OMat"}, "ground_state": {"method": "r²SCAN", "program": "dft", "energy_above_hull_meV_per_atom": 0, "magnetic_order": "none"}, "notes_on_the_results": {"notes": ["The plasma frequency is 7.05 eV along a, 1.22 along b and 1.01 along c, with a root mean square of 4.17. On their own k-mesh, these sums have 0.10 states per eV and atom at the Fermi level.", "The resistivity times λ is 7.97 × 10⁻¹⁶ Ω m² along a, 214 along b and 342 along c, with a harmonic mean of 22.6.", "Its free electrons move almost only along one direction. Such a metal often opens a gap by a Peierls distortion, which needs a larger cell or less symmetry than the relaxation allows."]}, "run_times": {"this_property": ["r²SCAN single point with band energies (10 atoms, 480 k-points, bands at 156 k-points): 7 s on 4 vCPUs (AMD EPYC).", "r²SCAN single point with band energies, 2 runs (10 atoms, 480 k-points): 8 s (bands at 369 k-points) and 9 s (bands at 320 k-points) on 16 vCPUs (Intel Xeon).", "BoltzTraP2, band interpolation and Boltzmann transport, 2 runs (10 atoms, 2 bands): 2 s (156 irreducible k-points) and 2 s (369 irreducible k-points) on 4 vCPUs (AMD EPYC).", "Together these used 5.3 vCPU-minutes."]}}